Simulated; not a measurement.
{"formula": "Ca2In4Sn3", "space_group": "C2/m", "property": "relaxed structure and formation energy", "method": {"name": "r²SCAN", "program": "dft", "known_error": "On alloys and other crystals with few anions or none in our tests, it missed measured formation enthalpies by 0.05 eV per atom and volumes by 1.5% on average. Its competing phases and elements may have used any of our builds. Put on one zero, their energies agreed within 0.13 meV per atom in nine of ten, but about one magnetic run in fifty ended in another state."}, "notes": ["A learned potential took the relaxation's first steps, and DFT finished it. No distortion of lower symmetry was looked for, except any that an order of spins or orbitals brings, so the crystal may be unstable against one.", "The values with spin–orbit coupling rest on a further run, with no atom moved. All the others leave it out.", "The hull is built from a list of measured and predicted phases of these elements, in the same method. Most of those were relaxed by a learned potential and then loosely by DFT, which in a few left the potential's cell as it was.", "The states at the Fermi level are averaged over about 0.1 eV.", "A label such as In1 counts that element's sites, in the structure's order.", "The formation energy is relative to fcc Ca, tetragonal In and grey Sn.", "Our list of phases has no other structure of this formula, so none was compared.", "r²SCAN puts grey tin, the reference for Sn, about 0.1 eV per atom too far below white tin, the metal (against the real difference in Mehl et al., arXiv:2010.07168). So a metal's formation energy can be about 0.1 eV too high for each Sn atom, as our fit to measured intermetallics also finds, with a wide scatter. That changes its energy above the hull only where elemental Sn is a competing phase."], "values": {"formation_energy_eV_per_atom": -0.287, "energy_above_hull_meV_per_atom": 109, "cohesive_energy_eV_per_atom": 2.9, "band_gap_eV": 0.0, "states_at_fermi_level_per_eV_per_atom": 0.51, "unenhanced_sommerfeld_coefficient_mJ_per_K2_per_mol_of_atoms": 1.2, "density_g_per_cm3": 6.14, "volume_Å3_per_atom": 26.93, "magnetic_order": "none", "formation_energy_with_spin_orbit_eV_per_atom": -0.288, "band_gap_with_spin_orbit_eV": 0.0, "states_at_fermi_level_with_spin_orbit_per_eV_per_atom": 0.51, "dimensions_of_bonding": 3, "is_polar": false, "nearest_neighbours_Å": {"In–In": 3.12, "In–Sn": 3.16, "Ca–Sn": 3.24}, "neighbours": {"Ca": "5 Sn (2 at 3.24, 2 at 3.32 and 1 at 3.45 Å) and 7 In at 3.32 to 3.51 Å [cuboctahedron]", "In1": "6 Sn at 3.16 to 3.65 Å, 3 In (2 at 3.23 and 1 at 3.66 Å) and 3 Ca (1 at 3.32 and 2 at 3.45 Å)", "In2": "4 In (2 at 3.12 and 2 at 3.23 Å), 3 Sn (2 at 3.28 and 1 at 3.49 Å) and 4 Ca (1 at 3.41, 2 at 3.49 and 1 at 3.51 Å)", "Sn1": "4 Ca at 3.24 Å and 8 In (4 at 3.28, 2 at 3.49 and 2 at 3.65 Å) [cuboctahedron]", "Sn2": "5 In (2 at 3.16, 2 at 3.46 and 1 at 3.54 Å), 3 Sn (2 at 3.20 and 1 at 3.45 Å) and 3 Ca (2 at 3.32 and 1 at 3.45 Å)"}, "lowest_mixture_of_other_formulas": [{"formula": "CaIn2", "space_group": "P6_3/mmc", "share_of_atoms": 0.667, "formation_energy_eV_per_atom": -0.594, "structure_is_from": "the Materials Project"}, {"formula": "Sn", "share_of_atoms": 0.333}], "energy_above_that_mixture_meV_per_atom": 109}, "structure": {"cell": {"a": 11.234, "b": 4.311, "c": 10.953, "beta": 113.96}, "sites": [["Ca", "4i", 0.3305, 0, 0.7763], ["In", "4i", 0.0089, 0, 0.6706], ["In", "4i", 0.3373, 0, 0.0993], ["Sn", "2a", 0, 0, 0], ["Sn", "4i", 0.3353, 0, 0.4632]], "relaxed_in": "r²SCAN", "before_relaxation": {"source": "a calculated one from the Alexandria database", "space_group": "C2/m", "cell": {"a": 10.977, "b": 4.469, "c": 10.742, "beta": 111.13}, "sites": [["Ca", "4i", 0.3368, 0, 0.7763], ["In", "4i", 0.0088, 0, 0.6667], ["In", "4i", 0.3321, 0, 0.1029], ["Sn", "2a", 0, 0, 0], ["Sn", "4i", 0.3348, 0, 0.4525]]}}, "notes_on_the_results": {"notes": ["No lower state came from starting with parallel or opposed spins."]}, "run_times": {"relaxation_and_ground_state": ["The learned potential PET-MAD, first guess at the structure, which DFT may not use (9 atoms): 12 s on 4 vCPUs (AMD EPYC).", "r²SCAN single point, 9 runs (9 atoms): from 9 s (128 k-points, light settings) to 32 s (128 k-points, spin-polarised, light settings) on 4 vCPUs (AMD EPYC), summing to 2.7 min.", "r²SCAN single point, 3 runs: from 11 s (9 atoms, 400 k-points) to 22 s (18 atoms, 81 k-points, spin-polarised, light settings) on 16 vCPUs (AMD EPYC), summing to 47 s.", "r²SCAN relaxation, 2 runs (9 atoms, 7 steps): 17 s (200 k-points) and 24 s (400 k-points) on 16 vCPUs (AMD EPYC).", "r²SCAN single point with band energies (9 atoms, 200 k-points, bands at 264 k-points): 22 s on 16 vCPUs (AMD EPYC).", "r²SCAN single point with density of states (9 atoms, 100 k-points, 800-point k-mesh for the density of states): 14 s on 16 vCPUs (AMD EPYC).", "r²SCAN+SOC single point with density of states (9 atoms, 100 k-points, 800-point k-mesh for the density of states): 43 s on 16 vCPUs (AMD EPYC).", "Together these used 56 vCPU-minutes."]}}